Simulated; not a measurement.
{"material": "Hf0.5Zr0.5O2 with Lu on 12.5% of the cation sites and compensating vacancies on 3.12% of the O sites, stress-free", "series": ["Hf0.5Zr0.5O2 with 4 X on cation sites and 2 anion vacancies, in a cell of 32 formula units, stress-free: the element X changes", "Hf0.5Zr0.5O2 with 2n Lu on cation sites and n anion vacancies, in a cell of 32 formula units, stress-free: the number n changes", "Fluorite oxides with 4 Lu on cation sites and 2 anion vacancies, in a cell of 32 formula units, stress-free: the host changes"], "method": "Plane-wave PAW DFT in our DFT code, with static nuclei, in a neutral periodic cell of 32 formula units, Hf14Zr14Lu4O62. Structures were searched with the learned potential PET-MAD, which also proposed the steps, and relaxed on r²SCAN+rVV10's forces at the k-point (¼, ¼, ¼). Values in r²SCAN, PBEsol and LDA are each relaxed again in that functional, on its own lattice, and HSE06's are single points on the r²SCAN+rVV10 structures. Energies, gaps and charges are taken on four k-points that include Γ, after a search for lower electronic states, which also tries spin in the main method, and in the others if the gap is narrow. A gap is between the last filled and the first empty level there, a defect's included. The smooth cutoff is centred at 570 eV, or 510 eV in HSE06. The cell's edges are free and its angles held. The polar phase's long axis is a, its polar and spacer layers alternate along b, and its polar axis is c. Space groups are those of the pure oxides. The starting state was tested for a plateau by relaxing its atoms further, towards 0.001 eV/Å, and then its cell if they moved, and any fall of over 0.5 meV per formula unit was kept. The reversed states and any minimum on a route weren't tested so. The cations are in one fixed quasi-random arrangement. Coordinations are Hoppe's effective ones, with their weighted bond lengths. The dopants' and vacancies' sites aren't searched again in the reversed state, so it can differ in energy. Uniform reversal is a climbing elastic band on which the rows of anions along c are held in step, as is the ions' net shift along a and b. The atoms are otherwise free. A barrier is its top over the starting state. That top wasn't tested for a second unstable direction, so a lower way may lie beside it. The polarisation is half the charge that a reversal moves along c, by Berry phases. Those phases, and the images' and the reversed state's energies, are at (¼, ¼, ¼). The steepest slope is the field along c at which the band's own path would run downhill throughout. Nothing is relaxed in a field, so it only estimates the intrinsic coercive field. Real films switch by nuclei and moving walls, at lower fields. The free path holds no atoms, and its barrier depends on the cell's size. It was searched with PET-MAD, on which its way between the saddles rests. The other methods have only the saddle that is highest in the main one.", "known_errors": ["The checks against measurements give mean differences, for r²SCAN+rVV10 unless another method is named. Our marks were set beforehand. A value's is in brackets, and changes between compositions or stresses have to be within 50% of their size, with 80% going the right way.", "The polarisation by the tetragonal route, against spontaneous ones inferred from Y-doped HfO2 films: 12% off on 3 values (mark 20%). This met our marks.", "That polarisation, against √3 times the remanent one of (111) HfO2 films with Ce, Y or Zr: 2.1 times as large on 5 values (mark 20%); the changes are 46% off; 2 of 2 go the right way. This missed our marks. A remanent value counts only the part of a film that is polar and switches.", "The steepest slope of a uniform reversal's energy against its polarisation, on the route where it's least, against the coercive fields along c of (111) HfO2 films with Ce, Y or Zr: 7.7 times as large on 5 values (mark 50%). This missed our marks. Films switch by nuclei and moving walls.", "Barriers have no measured values. Other dopants weren't checked, nor the effects of vacancies or strain.", "VASP's r²SCAN+rVV10 differs by 4% on 22 barriers (of 74 meV per formula unit on average).", "In undoped crystals, on 24 barriers (of 106 meV per formula unit on average), the differences from the RPA are 5% for r²SCAN+rVV10, 7% for r²SCAN, 5% for PBEsol, 9% for LDA and 12% for HSE06.", "The free path is searched twice, the second time harder, and the lower sound one is kept. ", "Our DFT code warns that the Berry phases' mesh is coarse, but 2×2×4 k-points changed 15 polarisations by 0.3% at most.", "Another quasi-random arrangement of the dopants changed 48 uniform barriers by 11% on average, and 37 meV per formula unit at most."], "doubts": ["Some of these results are doubtful; see the notes after them."], "starting_state": {"r²SCAN+rVV10": {"a_b_c_A": [5.243, 5.067, 5.112], "volume_per_cation_site_A3": 33.95, "by_element": {"Lu": {"coordination": 6.7, "bond_A": 2.249, "bader_charge_e": 2.22}, "Hf": {"coordination": 6.5, "bond_A": 2.12, "bader_charge_e": 2.72}, "Zr": {"coordination": 6.6, "bond_A": 2.142, "bader_charge_e": 2.68}, "O": {"coordination": 3.4, "bond_A": 2.142, "bader_charge_e": -1.36}}, "mean_anion_shifts_from_fluorite_A": {"tetragonal_along_a": 0.306, "polar_along_c": 0.234, "antipolar_along_c": 0.227}}, "gap_eV": {"r²SCAN+rVV10": 4.18, "HSE06": 5.33}}, "uniform_reversal": {"by the tetragonal structure": {"motion": "The threefold oxygens go back through their fluorite sites, and the same layers end polar.", "barrier_meV_per_formula_unit": {"r²SCAN+rVV10": 27.0, "r²SCAN": 29.0, "PBEsol": 26.1, "HSE06": 27.6}, "polarisation_uC_per_cm2": {"r²SCAN+rVV10": 37.4, "r²SCAN": 36.9, "PBEsol": 38.1}, "steepest_slope_as_a_field_there_and_back_MV_per_cm": {"r²SCAN+rVV10": [6.2, 4.9], "r²SCAN": [6.7, 3.3], "PBEsol": [6.1, 4.6]}, "reversed_state's_energy_meV_per_formula_unit": {"r²SCAN+rVV10": 25.7, "r²SCAN": 26.1, "PBEsol": 24.2}, "r²SCAN+rVV10": {"band": "It began as a straight one by the undistorted tetragonal structure, since a band by way of the relaxed tetragonal minimum was higher.", "anions'_mean_travel_against_the_cations_A": 0.408, "effective_charge_of_an_anion_over_that_travel_e": -2.01, "images": {"charge_switched_uC_per_cm2": [0.0, 4.6, 10.0, 16.1, 22.7, 29.2, 35.3, 42.0, 49.1, 57.4, 66.2, 69.8, 74.8], "energy_meV_per_formula_unit": [0.0, 3.0, 9.7, 16.3, 17.8, 13.3, 7.2, 5.6, 12.5, 22.5, 26.9, 26.6, 25.7], "largest_force_left_eV_per_A": 0.06}}, "top": {"r²SCAN+rVV10": {"a_b_c_A": [5.206, 5.091, 5.101], "volume_per_cation_site_A3": 33.8, "by_element": {"Lu": {"coordination": 6.8, "bond_A": 2.243, "bader_charge_e": 2.23}, "Hf": {"coordination": 6.5, "bond_A": 2.127, "bader_charge_e": 2.73}, "Zr": {"coordination": 6.5, "bond_A": 2.143, "bader_charge_e": 2.69}, "O": {"coordination": 3.4, "bond_A": 2.146, "bader_charge_e": -1.37}}, "mean_anion_shifts_from_fluorite_A": {"tetragonal_along_a": 0.254, "polar_along_c": -0.122, "antipolar_along_c": -0.108}}, "gap_eV": {"r²SCAN+rVV10": 4.23, "HSE06": 5.4}}}, "with the layers changing roles": {"motion": "The spacer layers turn polar as the polar ones turn into spacers. Halfway is the Pbcn structure, or the tetragonal one where the antipolar shift vanishes.", "barrier_meV_per_formula_unit": {"r²SCAN+rVV10": 40.2, "r²SCAN": 39.2, "PBEsol": 39.3, "HSE06": 38.4}, "polarisation_uC_per_cm2": {"r²SCAN+rVV10": 41.7, "r²SCAN": 40.4, "PBEsol": 41.8}, "steepest_slope_as_a_field_there_and_back_MV_per_cm": {"r²SCAN+rVV10": [6.5, 2.7], "r²SCAN": [6.3, 2.3], "PBEsol": [6.2, 2.8]}, "reversed_state's_energy_meV_per_formula_unit": {"r²SCAN+rVV10": 36.4, "r²SCAN": 34.9, "PBEsol": 36.4}, "antipolar_shift_near_halfway_A": {"r²SCAN+rVV10": 0.02, "r²SCAN": 0.02, "PBEsol": 0.01}, "r²SCAN+rVV10": {"anions'_mean_travel_against_the_cations_A": 0.461, "effective_charge_of_an_anion_over_that_travel_e": -1.98, "images": {"charge_switched_uC_per_cm2": [0.0, -0.6, 1.1, 1.6, 3.4, 5.1, 9.1, 15.4, 24.9, 37.1, 55.2, 71.4, 83.5], "energy_meV_per_formula_unit": [0.0, 0.1, 0.2, 0.5, 1.5, 3.1, 7.7, 14.6, 17.7, 12.2, 25.8, 40.1, 36.4], "largest_force_left_eV_per_A": 0.05}}, "top": {"r²SCAN+rVV10": {"a_b_c_A": [5.23, 5.098, 5.1], "volume_per_cation_site_A3": 33.99, "by_element": {"Lu": {"coordination": 6.7, "bond_A": 2.246, "bader_charge_e": 2.22}, "Hf": {"coordination": 6.3, "bond_A": 2.117, "bader_charge_e": 2.73}, "Zr": {"coordination": 6.4, "bond_A": 2.137, "bader_charge_e": 2.69}, "O": {"coordination": 3.3, "bond_A": 2.14, "bader_charge_e": -1.36}}, "mean_anion_shifts_from_fluorite_A": {"tetragonal_along_a": 0.279, "polar_along_c": -0.153, "antipolar_along_c": 0.147}}, "gap_eV": {"r²SCAN+rVV10": 4.15, "HSE06": 5.29}}}, "across the cation planes": {"motion": "The threefold oxygens go on through a plane of cations, by the Pbcm structure. That moves charge the opposite way to the other two routes.", "barrier_meV_per_formula_unit": {"r²SCAN+rVV10": 170.2, "r²SCAN": 177.6, "PBEsol": 166.0, "LDA": 167.8, "HSE06": 192.5}, "polarisation_uC_per_cm2": {"r²SCAN+rVV10": 70.6, "r²SCAN": 70.9, "PBEsol": 70.4, "LDA": 72.3}, "steepest_slope_as_a_field_there_and_back_MV_per_cm": {"r²SCAN+rVV10": [23.0, 32.7], "r²SCAN": [23.9, 30.6], "PBEsol": [23.9, 29.3], "LDA": [23.7, 29.7]}, "reversed_state's_energy_meV_per_formula_unit": {"r²SCAN+rVV10": 15.4, "r²SCAN": 15.4, "PBEsol": 13.8, "LDA": 13.5}, "r²SCAN+rVV10": {"anions'_mean_travel_against_the_cations_A": 0.769, "effective_charge_of_an_anion_over_that_travel_e": -2.01, "images": {"charge_switched_uC_per_cm2": [0.0, 7.2, 15.9, 29.6, 50.1, 74.6, 98.9, 116.3, 125.6, 133.9, 141.2], "energy_meV_per_formula_unit": [0.0, 9.9, 50.7, 98.8, 150.5, 170.0, 145.2, 108.0, 79.0, 24.6, 15.4], "largest_force_left_eV_per_A": 0.08}}, "top": {"r²SCAN+rVV10": {"a_b_c_A": [5.269, 5.009, 5.078], "volume_per_cation_site_A3": 33.51, "by_element": {"Lu": {"coordination": 6.3, "bond_A": 2.234, "bader_charge_e": 2.22}, "Hf": {"coordination": 6.0, "bond_A": 2.1, "bader_charge_e": 2.7}, "Zr": {"coordination": 6.4, "bond_A": 2.14, "bader_charge_e": 2.67}, "O": {"coordination": 3.2, "bond_A": 2.121, "bader_charge_e": -1.36}}, "mean_anion_shifts_from_fluorite_A": {"tetragonal_along_a": 0.332, "polar_along_c": 0.638, "antipolar_along_c": 0.638}}, "gap_eV": {"r²SCAN+rVV10": 3.71, "HSE06": 4.81}}}}, "easiest_uniform_route": {"r²SCAN+rVV10": "by the tetragonal structure", "r²SCAN": "by the tetragonal structure", "PBEsol": "by the tetragonal structure", "HSE06": "by the tetragonal structure"}, "lowest_free_path_found": {"search": "PET-MAD relaxed 14 paths, towards 3 reversed states. The one that was kept, by its r²SCAN+rVV10 top, began as the route by the tetragonal structure, taken as a moving front. It has 3 high summits in PET-MAD, of which r²SCAN+rVV10 refined 1.", "barrier_meV_per_formula_unit": {"r²SCAN+rVV10": 26.0, "r²SCAN": 27.1, "PBEsol": 24.8, "HSE06": 25.9}, "r²SCAN+rVV10": {"barrier_eV_per_cell": 0.83, "barrier_over_the_lowest_uniform_one": 0.96, "rows_of_oxygen_at_the_top": {"under a fifth of the way": 0, "on their way": 0, "over four fifths of the way": 8}}, "top": {"r²SCAN+rVV10": {"a_b_c_A": [5.217, 5.088, 5.104], "volume_per_cation_site_A3": 33.87, "by_element": {"Lu": {"coordination": 6.7, "bond_A": 2.238, "bader_charge_e": 2.22}, "Hf": {"coordination": 6.5, "bond_A": 2.127, "bader_charge_e": 2.73}, "Zr": {"coordination": 6.5, "bond_A": 2.14, "bader_charge_e": 2.69}, "O": {"coordination": 3.4, "bond_A": 2.145, "bader_charge_e": -1.37}}, "mean_anion_shifts_from_fluorite_A": {"tetragonal_along_a": 0.267, "polar_along_c": -0.15, "antipolar_along_c": -0.137}}, "gap_eV": {"r²SCAN+rVV10": 4.21, "HSE06": 5.37}}}, "changes": {"from": "Hf0.5Zr0.5O2, stress-free", "the barrier to uniform reversal by the tetragonal structure, in meV per formula unit": {"r²SCAN+rVV10": -35.2, "r²SCAN": -32.1, "PBEsol": -33.1, "HSE06": -31.8, "methods_agree_on_the_sign": "yes among these, but there is no value in LDA"}, "the barrier to uniform reversal with the layers changing roles, in meV per formula unit": "Not compared, as the two cases' bands pass by different structures halfway.", "the barrier to uniform reversal across the cation planes, in meV per formula unit": {"r²SCAN+rVV10": 22.0, "r²SCAN": 15.8, "PBEsol": 13.6, "LDA": 19.5, "HSE06": 11.0, "methods_agree_on_the_sign": "yes"}, "the barrier on the lowest free path found, in meV per formula unit": {"methods_agree_on_the_sign": "yes among these, but there is no value in LDA", "note": "The two paths lead to different reversed states, by different routes, which the methods can rank differently."}, "the polarisation that reverses by the tetragonal structure, in μC/cm²": {"r²SCAN+rVV10": -16.4, "r²SCAN": -15.1, "PBEsol": -16.4, "methods_agree_on_the_sign": "yes among these, but there is no value in LDA"}, "the polarisation that reverses across the cation planes, in μC/cm²": {"r²SCAN+rVV10": 3.3, "r²SCAN": 2.4, "PBEsol": 3.4, "LDA": 5.6, "methods_agree_on_the_sign": "yes"}}, "r²SCAN+rVV10_structure_at_the_top_by_the_tetragonal_structure": {"cell_A": [[10.413, 0.0, 0.0], [0.0, 10.182, 0.0], [0.0, 0.0, 10.201]], "fractional_positions": {"Lu": "0.9849 0.0101 0.0247; 0.2535 0.5111 0.2787; 0.4938 0.5037 0.5188; 0.5009 0.7508 0.7694", "Hf": "0.9888 0.0073 0.5273; 0.0048 0.2546 0.7711; 0.9875 0.5105 0.5282; 0.0195 0.7502 0.2751; 0.2408 0.2422 0.5237; 0.2387 0.7395 0.5305; 0.5112 0.2386 0.2787; 0.5016 0.2512 0.7777; 0.5161 0.5044 0.0068; 0.5149 0.7285 0.2535; 0.7623 0.0095 0.7751; 0.7345 0.2451 0.0331; 0.7377 0.2482 0.5309; 0.7434 0.7591 0.0147", "Zr": "0.0130 0.2524 0.2763; 0.9946 0.5111 0.0264; 0.0068 0.7446 0.7790; 0.2372 0.0061 0.2612; 0.2509 0.9980 0.7697; 0.2345 0.2401 0.0031; 0.2596 0.5080 0.7732; 0.2506 0.7532 0.0215; 0.4919 0.0044 0.0229; 0.4987 0.0131 0.5356; 0.7644 0.0100 0.2808; 0.7666 0.5101 0.2768; 0.7581 0.5113 0.7729; 0.7336 0.7489 0.5196", "O": "0.1348 0.1314 0.1430; 0.1036 0.1111 0.3931; 0.1406 0.1122 0.6419; 0.1081 0.1242 0.8903; 0.1178 0.3794 0.1247; 0.1683 0.3453 0.3747; 0.0818 0.3531 0.6129; 0.1580 0.3609 0.8647; 0.1464 0.6365 0.1470; 0.1119 0.6185 0.4034; 0.1323 0.6098 0.6507; 0.1144 0.6194 0.8994; 0.1040 0.8789 0.1394; 0.1751 0.8611 0.3820; 0.0855 0.8594 0.6275; 0.1539 0.8618 0.8804; 0.3834 0.1465 0.1417; 0.3619 0.1021 0.3977; 0.3923 0.1352 0.6509; 0.3540 0.1233 0.8914; 0.4103 0.3811 0.3598; 0.3369 0.3786 0.6348; 0.3991 0.3734 0.9055; 0.4032 0.5947 0.1437; 0.3691 0.6707 0.3901; 0.3755 0.6306 0.6444; 0.3634 0.6239 0.9009; 0.3566 0.8712 0.1675; 0.3394 0.8914 0.6198; 0.3917 0.8817 0.8994; 0.6360 0.1082 0.1534; 0.6132 0.1207 0.4077; 0.6374 0.1148 0.6549; 0.6008 0.1303 0.9057; 0.5749 0.3530 0.1262; 0.6724 0.3564 0.3720; 0.5908 0.3549 0.6346; 0.6560 0.3749 0.8863; 0.6526 0.6162 0.1385; 0.6189 0.6150 0.3847; 0.6431 0.6175 0.6407; 0.6188 0.6247 0.8921; 0.5820 0.8459 0.1041; 0.6363 0.8670 0.3618; 0.5853 0.8591 0.6109; 0.6548 0.8787 0.8730; 0.8803 0.1483 0.1530; 0.8612 0.1441 0.4027; 0.8904 0.1409 0.6478; 0.8502 0.1486 0.8945; 0.8383 0.3988 0.1148; 0.9259 0.4078 0.3637; 0.8354 0.3997 0.6161; 0.9175 0.4042 0.8642; 0.9016 0.6434 0.1475; 0.8641 0.6448 0.3966; 0.8879 0.6441 0.6458; 0.8619 0.6395 0.8974; 0.8306 0.8961 0.1258; 0.9174 0.8984 0.3690; 0.8282 0.9052 0.6110; 0.9032 0.8915 0.8658"}}, "notes_on_the_results": {"doubts": ["In LDA, the reversed state of the route by the tetragonal structure relaxed to a structure nearer to the tetragonal phase. It ended 0.20 Å rms from the pure tetragonal phase, with 0 atoms over 0.7 Å from its sites, and 14% of the way to the polar phase.", "In LDA, the reversed state of the route with the layers changing roles relaxed to a structure nearer to the tetragonal phase. It ended 0.20 Å rms from the pure tetragonal phase, with 0 atoms over 0.7 Å from its sites, and 14% of the way to the polar phase.", "In LDA no saddle was found near the free path's top, so it has no value there."]}, "run_times": ["tighter r²SCAN+rVV10 relaxations of the phases in our DFT code, 12 runs (94 atoms): 60 to 174 s each on 8 vCPUs (AMD EPYC).", "one route's r²SCAN+rVV10 relaxations and elastic bands in our DFT code, with starts and steps from PET-MAD, 4 runs (94 atoms): 735 to 1,512 s each on 8 vCPUs (AMD EPYC).", "a search for paths with PET-MAD, and its r²SCAN+rVV10 saddles in our DFT code, 2 runs (94 atoms): 1,053 to 1,819 s each on 16 vCPUs (AMD EPYC).", "r²SCAN+rVV10 single points in our DFT code, with a search for lower electronic states and Bader charges (94 atoms): 1,058 s on 16 vCPUs (AMD EPYC).", "the phases, bands and saddle relaxed again in r²SCAN, in our DFT code, with steps from PET-MAD (94 atoms): 1,867 s on 8 vCPUs (AMD EPYC).", "tighter r²SCAN relaxations of the phases in our DFT code (94 atoms): 374 s on 8 vCPUs (AMD EPYC).", "r²SCAN single points in our DFT code, with a search for lower electronic states (94 atoms): 512 s on 16 vCPUs (AMD EPYC).", "the phases, bands and saddle relaxed again in PBEsol, in our DFT code, with steps from PET-MAD (94 atoms): 1,257 s on 8 vCPUs (AMD EPYC).", "tighter PBEsol relaxations of the phases in our DFT code (94 atoms): 273 s on 8 vCPUs (Intel Xeon).", "PBEsol single points in our DFT code, with a search for lower electronic states (94 atoms): 95 s on 16 vCPUs (AMD EPYC).", "the phases, bands and saddle relaxed again in LDA, in our DFT code, with steps from PET-MAD (94 atoms): 1,253 s on 8 vCPUs (AMD EPYC).", "tighter LDA relaxations of the phases in our DFT code (94 atoms): 270 s on 8 vCPUs (Intel Xeon).", "LDA single points in our DFT code, with a search for lower electronic states (94 atoms): 75 s on 16 vCPUs (AMD EPYC).", "HSE06 single points in our DFT code, with a search for lower electronic states (94 atoms): 78 s on one H200.", "r²SCAN+rVV10 single points in our DFT code, with a search for lower electronic states and Berry phases (94 atoms): 1,422 s on 16 vCPUs (AMD EPYC).", "r²SCAN single points in our DFT code, with a search for lower electronic states and Berry phases (94 atoms): 1,071 s on 16 vCPUs (AMD EPYC).", "PBEsol single points in our DFT code, with a search for lower electronic states and Berry phases (94 atoms): 385 s on 16 vCPUs (AMD EPYC).", "LDA single points in our DFT code, with a search for lower electronic states and Berry phases (94 atoms): 112 s on 16 vCPUs (AMD EPYC).", "r²SCAN+rVV10 single points in our DFT code, with a search for lower electronic states, 2 runs (94 atoms): 155 to 200 s each on 16 vCPUs (AMD EPYC).", "HSE06 single points in our DFT code, with a search for lower electronic states, 2 runs (94 atoms): 14 to 15 s each on one H100."]}